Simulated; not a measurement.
{"formula": "Tl3BS3", "space_group": "P2_1/m", "property": "electric field gradients and quadrupole couplings", "method": {"name": "r²SCAN", "program": "dft", "known_error": "In our tests on 74 crystals, 83 quadrupole couplings of various elements lay typically 10% from the measured ones, and within 25% four times in five, though small ones can be far off."}, "notes": ["The gradients are for atoms at rest. Vzz is the tensor's principal value of largest size. A coupling is the size of eQVzz/h, for the isotope's tabulated quadrupole moment Q (Stone, IAEA, INDC(NDS)-0833, 2021). A site's number counts its element's sites in the structure's order.", "Spin–orbit coupling is left out, which can move the gradients at and beside Tl. In our tests it moved some heavy elements' by next to nothing, and Bi's in Bi₂Se₃ by over half.", "We haven't compared a gradient at Tl1 and Tl2 with measurement, so the known error doesn't cover it.", "The remaining notes are on the crystal's structure and ground state.", "The gap in r²SCAN is typically 20 to 30% too narrow, by our tests.", "With spin–orbit coupling a gap in r²SCAN is usually too narrow, so it needn't be nearer the real one than the gap without."], "caution": "Some of these results are doubtful; see the notes after them.", "values": {"sites": {"Tl1": {"Vzz_1e21_V_per_m2": -17.5, "asymmetry": 0.66}, "Tl2": {"Vzz_1e21_V_per_m2": -12.6, "asymmetry": 0.68}, "B": {"Vzz_1e21_V_per_m2": 2.42, "asymmetry": 0.01, "Vzz_axis": "at 90° to its shortest bond (to S)", "isotope": "11B", "quadrupole_coupling_size_MHz": 2.37, "highest_NQR_line_MHz": 1.19}, "S1": {"Vzz_1e21_V_per_m2": -5.03, "asymmetry": 0.93, "isotope": "33S", "quadrupole_coupling_size_MHz": 8.45, "highest_NQR_line_MHz": 4.79}, "S2": {"Vzz_1e21_V_per_m2": 5.77, "asymmetry": 0.46, "isotope": "33S", "quadrupole_coupling_size_MHz": 9.68, "highest_NQR_line_MHz": 5.0}}}, "structure": {"cell": {"a": 5.581, "b": 9.807, "c": 6.716, "beta": 97.71}, "sites": [["Tl", "2e", 0.1675, 0.25, 0.0168], ["Tl", "4f", 0.2772, 0.5517, 0.6728], ["B", "2e", 0.6102, 0.25, 0.7393], ["S", "2e", 0.3252, 0.25, 0.5713], ["S", "4f", 0.2497, 0.5881, 0.178]], "relaxed_in": "r²SCAN", "starting_structure": "a measured one from the Crystallography Open Database"}, "ground_state": {"method": "r²SCAN", "program": "dft", "energy_above_hull_meV_per_atom": 0, "magnetic_order": "none"}, "notes_on_the_results": {"notes": ["By Löwdin's projections, B's p orbital along the axis of Vzz holds 0.62 electrons, and the two across it 0.84 each on average. These counts move charge from anions to cations, so they compare only between sites with like neighbours, and to about 0.03 electron. In our tests such counts followed large changes of a gradient, but not always those of about 10%.", "Where the asymmetry is near 1, Vzz's sign and axis say little."]}, "run_times": {"this_property": ["r²SCAN single point with electric field gradients (14 atoms, 120 k-points): 7 s on 16 vCPUs (AMD EPYC).", "r²SCAN single point (14 atoms, 120 k-points): 12 s on 16 vCPUs (AMD EPYC).", "Together these used 5.1 vCPU-minutes."]}}